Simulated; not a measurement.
{"formula": "La4Pd12As", "space_group": "Im-3m", "property": "optical response and colour of a metal", "method": {"name": "r²SCAN", "program": "dft", "known_error": "In our tests on 21 metals, its reflectance near 633 nm missed the measured one by 4 percentage points in the median, but by 19 to 28 in copper, TiN and AuAl₂, and in an earlier test by 38 in VN."}, "notes": ["The spectrum is that of independent particles, without local fields or spin–orbit coupling. The free electrons' damping isn't calculated, but taken as 0.1 eV. The transitions between bands are smeared by 0.1 eV, and their lifetimes, which would smooth peaks and dips, are left out.", "A reflectance is a flat surface's at normal incidence, and the colour is that of its mirror reflection in daylight. They and ε are means over polarisations. The film is free-standing and has that mean ε, and the sunlight is AM1.5G. The sphere is far smaller than the wavelength, and a value for a range is a mean over photon energy. The dip is the lowest clear local minimum from 390 to 750 nm, and its place is only rough.", "r²SCAN misplaces the f levels of La, so the transitions from or to them are unreliable.", "The lowest plasmon is taken as the first energy at which ε₁ rises through zero with an ε₂ under 2, or under 5 if that zero is sharp. The strongest peak of energy loss can lie far higher. Over 8 eV ε₁ often grazes zero, so the plasmon can be many eV wide, and another zero could have counted. Its energy hasn't been tested against measurement."], "structure": {"cell": {"a": 8.613}, "sites": [["La", "8c", 0.25, 0.25, 0.25], ["Pd", "12d", 0.25, 0, 0.5], ["Pd", "12e", 0.2912, 0, 0], ["As", "2a", 0, 0, 0]], "relaxed_in": "r²SCAN", "starting_structure": "a guess, made by putting other elements into another crystal's structure, and relaxing or resizing it with learned potentials"}, "values": {"unscreened_plasma_energy_of_free_electrons_eV": 2.91, "lowest_plasmon_eV": 10.29, "interband_onset_eV": null, "reflectance_percent": {"450 nm": 48, "550 nm": 43, "633 nm": 44, "650 nm": 43}, "permittivity_at_633_nm": {"ε1": 8.2, "ε2": 15}, "dip_in_reflectance": {"wavelength_nm": 550, "reflectance_percent": 43}, "interband_ε2": {"0.5 eV": 42, "0.75 eV": 21, "1 eV": 23, "1.25 eV": 23, "1.5 eV": 21, "2 eV": 16, "3 eV": 16, "5 eV": 9.8}, "colour_CIELAB": {"L*": 72, "a*": 2, "b*": -3, "C*": 4}, "sunlight_absorbed_by_an_opaque_piece_percent": 51, "daylight_through_a_10_nm_film_percent": 28, "absorption_of_a_small_sphere_in_water_um2_per_um3": {"400 to 700 nm": 12, "700 to 1350 nm": 5.6}, "mean_interband_ε2_from_800_to_2500_nm": 24}, "ground_state": {"method": "r²SCAN", "program": "dft", "energy_above_hull_meV_per_atom": 0, "magnetic_order": "none"}, "notes_on_the_results": {"notes": ["The mean ε₁ first rises through zero at 0.76 eV, but with an ε₂ of 23 that is too damped to count as a plasmon. The lowest zero that is sharp, or has little loss, is the plasmon at 10.29 eV.", "The mean ε₂ of the transitions between bands is already over 1 at 0.3 eV, the lowest energy that is looked at, so no onset is given. A clear window, in which it stays under 1 just above the plasmon, is looked for only where the plasmon lies under 5 eV.", "The absorption of a small sphere of it in water has no strong, clear peak between 0.5 and 5 eV, but rises to 53 μm² per μm³ by 5 eV. The sphere's plasmon needs ε₁ near −3.5 and a small ε₂."]}, "run_times": {"this_property": ["r²SCAN single point with independent-particle optics (17 atoms, 6×6×6 k-mesh, 340 bands, k·p interpolation between the k-points): 1.8 min on 4 vCPUs (AMD EPYC)."]}}